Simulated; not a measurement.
{"material": "amorphous Si₆₅Zr₁₉Mg₁₆ oxynitride with 53% N", "family": "silicate glasses and oxynitrides", "design": {"base": "Si", "second": "Mg", "second_percent": 16, "third": "Zr", "third_percent": 19, "fourth": null, "fourth_percent": 0, "nitrogen": 53}, "nominal_atomic_percent": {"Mg": 6.52, "N": 31.41, "O": 27.85, "Si": 26.48, "Zr": 7.74}, "method": "The learned potential PET-MAD-S 1.6 cooled 6 melts of about 101 atoms (starting temperature 3500 to 4300 K) at 77 to 95 K/ps, with its pressure corrected to DFT's, to 45% of their starting temperature, and then to 300 K in a few ps. r²SCAN+rVV10 then relaxed each glass's atoms and volume at 0 K. Springs kept the hot anions from pairing. So fast a quench leaves more disorder than a real glass has, and the composition may really crystallise or unmix. VASP then calculated the cells in r²SCAN+rVV10 at one k-point, without spin. A cell counts as relaxed if no force is over 0.15 eV/Å. A learned potential proposes how the ions follow a strain or a field, and directions in which it slides are pinned. That can leave one cell's modulus a fifth too high. The moduli are Voigt's averages, an upper bound. Neighbours are counted within 1.32 times the cation's usual distance to its three nearest anions, and their means are over the cations. The mean bond length averages each kind of bond's median. The formation energy is from the elements' crystals and molecules, whose runs had their own cutoff and k-meshes, with no correction. The electrons' responses are plain r²SCAN's. The spectrum is of independent electrons on a finer mesh, with the empty bands raised by HSE06's shift. Tauc's line is fitted where α is 30,000 to 200,000 per cm, and no gap is given where it ends well below the cells' lowest transitions. The index is at 633 nm, from ε∞ in a finite field, with that spectrum's dispersion.", "check_against_measurements": {"summary": "Against measurements on dense films and bulk glasses of oxides and oxynitrides, this method's mean error, and its root-mean-square error in a change, were: density 1% low and 5% (45 cases); Young's modulus 18% low and 21% (29 cases); index 1% high and 3% (34 cases); dielectric constant κ 3% low and 37% (76 cases); Tauc gap 13% low and 23% (31 cases, and 1 with no value). Over amorphous materials of all sorts, they were 1% high and 2% for 50 bond lengths, and 1% high and 13% for 53 coordination numbers. No formation energy or thermal conductivity was compared.", "properties": {"density": {"bar": "met", "least_change_taken_as_resolved": "12%"}, "Young's modulus": {"bar": "missed, with an error in a change of 21% (23% among films), against a bar of 11% and 64% for predicting no change", "least_change_taken_as_resolved": "26%"}, "refractive index": {"bar": "missed, with an error in a change of 4.1% among films, against a bar of 3.5% and 19% for predicting no change", "least_change_taken_as_resolved": "7%"}, "dielectric constant κ": {"bar": "missed, with an error in a change of 37% (45% among films), against a bar of 15% and 90% for predicting no change", "least_change_taken_as_resolved": "45%"}, "Tauc gap": {"bar": "missed, with an error in a change of 23%, against a bar of 9% and 39% for predicting no change", "least_change_taken_as_resolved": "26%"}, "mean bond length": {"bar": "missed, with an error in a change of 2.7% among films, against a bar of 2% and 22% for predicting no change", "least_change_taken_as_resolved": "4%"}, "mean coordination number": {"bar": "missed, with an error in a change of 13% (15% among films), against a bar of 10% and 69% for predicting no change", "least_change_taken_as_resolved": "17%"}}}, "density_g_per_cm3": {"mean": 3.422, "standard_error": 0.04, "cells": 6}, "youngs_modulus_gpa": {"mean": 151.537, "standard_error": 3.656, "cells": 6}, "refractive_index": {"mean": 1.984, "standard_error": 0.01, "cells": 4}, "static_dielectric_constant": {"mean": 11.154, "standard_error": 0.436, "cells": 4}, "tauc_gap_ev": {"mean": 4.032, "standard_error": 0.092, "cells": 4}, "mean_coordination": {"mean": 4.48, "standard_error": 0.025, "cells": 6}, "mean_bond_length_angstrom": {"mean": 1.887, "standard_error": 0.004, "cells": 6}, "formation_energy_ev_per_atom": {"mean": -2.04, "standard_error": 0.006, "cells": 6}, "reuss_lower_bound_on_youngs_modulus_gpa": 145.961, "neighbours": {"Mg": {"N": {"number": 2.231, "median_distance_angstrom": 2.149}, "O": {"number": 2.538, "median_distance_angstrom": 2.056}}, "N": {"Mg": {"number": 0.458, "median_distance_angstrom": 2.149}, "Si": {"number": 2.116, "median_distance_angstrom": 1.723}, "Zr": {"number": 0.805, "median_distance_angstrom": 2.208}}, "O": {"Mg": {"number": 0.589, "median_distance_angstrom": 2.056}, "Si": {"number": 1.417, "median_distance_angstrom": 1.652}, "Zr": {"number": 0.732, "median_distance_angstrom": 2.157}}, "Si": {"N": {"number": 2.512, "median_distance_angstrom": 1.723}, "O": {"number": 1.488, "median_distance_angstrom": 1.652}}, "Zr": {"N": {"number": 3.255, "median_distance_angstrom": 2.208}, "O": {"number": 2.617, "median_distance_angstrom": 2.157}}}, "spectrum": {"note": "Near and below the gap it includes the defect states that so fast a quench leaves.", "photon_energy_ev": [3.0, 3.5, 4.0, 4.5, 5.0, 5.5, 6.0, 6.5, 7.0], "epsilon_2": [0.0, 0.001, 0.086, 0.216, 0.81, 1.455, 1.902, 2.322, 2.564]}, "notes_on_the_results": {"remarks": ["HSE06's highest filled and lowest empty levels at Γ, which may be a defect's, lie 4.05, 3.86, 3.17, 3.88 eV apart in the cells. It puts the six levels on each side of the gap 0.96 eV further apart, on average, than r²SCAN does.", "Tauc's line is fitted to the cells' mean r²SCAN spectrum of independent electrons, raised by that much, where α is 30,000 to 200,000 cm⁻¹. α first reaches 10,000 cm⁻¹ at 4.10 eV and 100,000 cm⁻¹ at 5.10 eV.", "The cells' own indices are 2.003, 1.970, 1.999, 1.962, and those cells' mean density is 3.469 g/cm³."]}, "run_times": ["melt and quench on the learned potential PET-MAD-S 1.6 (with VASP's single points, to correct its pressure), 6 runs (95 to 103 atoms): 3,046 to 8,708 s each on 4 vCPUs (AMD EPYC, Intel Xeon).", "r²SCAN+rVV10 relaxation in VASP, 6 runs (95 to 103 atoms): 302 to 521 s each on 16 vCPUs (AMD EPYC, Intel Xeon).", "r²SCAN response to a field in VASP, 4 runs (101 to 103 atoms): 626 to 1,457 s each on 16 vCPUs (AMD EPYC, Intel Xeon).", "r²SCAN+rVV10 force constants in VASP, 4 runs (101 to 103 atoms): 419 to 707 s each on 16 vCPUs (AMD EPYC, Intel Xeon).", "r²SCAN+rVV10 elastic constants in VASP, 6 runs (95 to 103 atoms): 604 to 907 s each on 16 vCPUs (AMD EPYC, Intel Xeon).", "HSE06 levels in VASP, 4 runs (101 to 103 atoms): 98 to 171 s each on 16 vCPUs (AMD EPYC, Intel Xeon).", "r²SCAN optical spectrum in VASP, 4 runs (101 to 103 atoms): 503 to 692 s each on 16 vCPUs (AMD EPYC, Intel Xeon)."]}